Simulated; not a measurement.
{"formula": "WO3", "space_group": "Pm-3m", "property": "surface energy and band edges", "of": {"face": "(1 0 0)", "termination": "half a plane of O, with WO2 at 1.90 Å beneath it as cut"}, "method": {"name": "r²SCAN on a slab, with HSE06 for the band edges that are marked so", "program": "dft", "known_error": "In our tests on ten faces, ionisation energies were on average 0.4 eV off in HSE06 and 0.8 in r²SCAN, and up to 1.1 and 1.7 too low (MgO), and seven faces' affinities 0.3 and 0.4 eV off on average, and up to 0.9 and 1.2; the surface energy is untested."}, "notes": ["The band edges are the crystal's own, and leave out the face's states in the gap.", "The cut leaves half of one plane on each side, and a face that ends in a whole plane can have very different values.", "The cut breaks 6.9 W–O (1.90 Å) bonds per nm², for the two new faces together.", "The slab is bare and stoichiometric. A learned potential (PET-OMat) chose its cut and starting positions, from which r²SCAN relaxed it, with its middle held. A reconstruction may have been missed.", "The remaining notes are on the crystal's structure and ground state.", "With spin–orbit coupling a gap in r²SCAN is usually too narrow, so it needn't be nearer the real one than the gap without."], "caution": "Some of these results are doubtful; see the notes after them.", "structure": {"cell": {"a": 3.796}, "sites": [["W", "1a", 0, 0, 0], ["O", "3d", 0.5, 0, 0]], "relaxed_in": "r²SCAN", "starting_structure": "a calculated one from the Materials Project", "slab": {"atoms": 48, "thickness_A": 22.8, "surface_cell": {"a": 5.37, "b": 5.37, "gamma": 90.0}}}, "values": {"surface_energy_J_per_m2": 0.48, "ionisation_energy_eV": 7.3, "electron_affinity_eV": 6.36, "ionisation_energy_hse06_eV": 8.04, "electron_affinity_hse06_eV": 6.32, "gap_at_face_eV": 0.4, "empty_surface_states_below_conduction_bottom_eV": 0.54, "tensile_surface_stress_averaged_over_directions_N_per_m": 4.4, "outer_atoms_move_out_from_slab_middle_A": {"O": 0.29}}, "measured": ["Measured on WO3 (P21/c): electron affinity 6.4 eV."], "ground_state": {"method": "r²SCAN", "program": "dft", "energy_above_hull_meV_per_atom": 45, "magnetic_order": "none"}, "notes_on_the_results": {"notes": ["The surface energy isn't converged with thickness: a thinner slab gives 0.19 J/m².", "The surface stress isn't converged with thickness: a thinner slab gives 7.1 N/m.", "The values leave out spin–orbit coupling, which takes the crystal's gap from 0.94 to 0.75 eV, and can move both band edges.", "The remaining notes are on the crystal's structure and ground state.", "The crystal lies 45 meV per atom above another structure of this formula, a measured one (COD 2106293) in space group P-1.", "At its size, the gap in r²SCAN is typically 20 to 40% too narrow, by our tests, and can be under half the real one."]}, "run_times": {"this_property": ["The learned potential PET-OMat, first guess at the structure, which DFT may not use (4 atoms): 8 s on 4 vCPUs (Intel Xeon).", "The learned potential PET-OMat, screening and relaxations of candidate slabs, 3 runs (at most 128 atoms): from 62 s (1 face) to 4.7 min (7 faces) on 16 vCPUs, summing to 7.9 min.", "r²SCAN relaxation in a fixed cell, 4 runs (cell with vacuum): from 11 s (32 atoms, 25 k-points, 7 steps) to 41 s (24 atoms, 30 k-points, 13 steps) on 16 vCPUs (AMD EPYC), summing to 1.8 min.", "r²SCAN single point, 6 runs: from 4 s (8 atoms, 320 k-points) to 34 s (24 atoms, 48 k-points, cell with vacuum) on 4 vCPUs (AMD EPYC), summing to 81 s.", "r²SCAN single point, 2 runs (cell with vacuum): 11 s (48 atoms, 36 k-points) and 31 s (56 atoms, 16 k-points) on 16 vCPUs (AMD EPYC).", "r²SCAN single point with band energies (48 atoms, 36 k-points, bands at 17 k-points, cell with vacuum): 27 s on 16 vCPUs (AMD EPYC).", "r²SCAN single point with band energies, 2 runs (4 atoms, bands at 1 k-point): 3 s (256 k-points) and 4 s (500 k-points) on 4 vCPUs (AMD EPYC).", "HSE06 single point (4 atoms, 256 k-points): 6 s on 16 vCPUs (AMD EPYC).", "HSE06 single point (32 atoms, 9 k-points, cell with vacuum): 96 s on 16 vCPUs (AMD EPYC).", "Together these used 3.5 vCPU-hours.", "These runs were for 3 cuts of its faces together."]}}